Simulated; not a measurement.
{"series": "WOCl3*, on the clean faces of conductors", "what_changes": "the face", "about": "These values are gathered from the members' own records, and the series may have further members that aren't given here. A pair of members is compared in the methods that have both. The methods disagree on it if two put it in opposite orders, each by more than any stated margin, and it's otherwise too close to tell if one is within that margin. Signs are counted likewise. A percentage is null where the mean size is within the margin. Agreement between methods doesn't show that they're right.", "quantities": [{"quantity": "the energy of WOCl3(g) → WOCl3*, in eV", "methods_and_checks": ["Plane-wave PAW DFT. rev-vdW-DF2 made the structures and vibrations, from starts that learned potentials proposed, and r²SCAN+rVV10, optB88-vdW and RPBE are single points on those structures. optB88-vdW is close kin to rev-vdW-DF2, so their agreement shows little, and RPBE has no dispersion, so it binds large fragments too weakly. A star marks what is adsorbed. Each fragment is alone in its cell on a clean face, where a film that grows is crowded and rough. Energies are electronic, with no zero-point energy unless they say so. Against 9 binding energies of H, O and small molecules on Ru, Rh and Ir, derived from measurements, the mean absolute error was 0.33 eV (29% of the mean size) in rev-vdW-DF2, 0.49 (43%) in r²SCAN+rVV10, 0.33 (29%) in optB88-vdW and 0.29 (25%) in RPBE. In rev-vdW-DF2, all of them were too strong. RPBE's error is mostly that of NH₃ and two alkanes, which it binds too weakly or not at all. In rev-vdW-DF2, 7 differences between them of over 0.2 eV (0.61 on average) were 25% off, and 100% had the right sign. So rev-vdW-DF2 missed our pass mark (0.2 eV and 25%, with differences under 50% off and 85% right in sign). Trends between faces are barely tested. No measured case had a halogen, a precursor or a large ligand, or was on Mo or a compound. In all 26 whole reactions that were checked against tabulated enthalpies (of metal halides, carbonyls and RuO₄), all four methods put the way from the gaseous precursor to the film too far uphill, by a mean 1.6 to 1.9 eV a molecule (47% to 57% of the mean size). Their spread doesn't show this error, and how it's shared among the steps is unknown."], "members": [{"member": "W(110)", "rev-vdW-DF2": -5.07, "r²SCAN+rVV10": -5.44, "optB88-vdW": -5.01, "RPBE": -3.43}, {"member": "tetragonal WSi₂(112)", "note": "It moves an atom of the slab by 1.48 Å, so it doesn't simply lie on the face as that was cut. In DFT 2 of its 5 starts didn't stay whole, and the lowest of those became WOCl2* + Cl*, so this minimum may be a high and short-lived one, whose energy is no guide to how strongly the face binds it.", "rev-vdW-DF2": -3.08, "r²SCAN+rVV10": -3.3, "optB88-vdW": -3.04, "RPBE": -1.39}], "agreement": {"margin": 0.05, "all methods but RPBE": {"on_each_member's_sign": {"agree": 2, "disagree": 0}, "on_each_pair's_order": {"agree": 1, "disagree": 0}}, "all methods": {"on_each_member's_sign": {"agree": 2, "disagree": 0}, "on_each_pair's_order": {"agree": 1, "disagree": 0}}, "r²SCAN+rVV10 against rev-vdW-DF2": {"on_each_member's_sign": {"agree": 2, "disagree": 0}, "on_each_pair's_order": {"agree": 1, "disagree": 0}, "mean_difference": -0.295, "mean_absolute_difference_as_percent_of_the_mean_size": 7.2, "mean_absolute_difference_in_changes_between_members_as_percent_of_their_mean_size": 7.5}, "optB88-vdW against rev-vdW-DF2": {"on_each_member's_sign": {"agree": 2, "disagree": 0}, "on_each_pair's_order": {"agree": 1, "disagree": 0}, "mean_difference": 0.05, "mean_absolute_difference_as_percent_of_the_mean_size": 1.2, "mean_absolute_difference_in_changes_between_members_as_percent_of_their_mean_size": 1.0}, "RPBE against rev-vdW-DF2": {"on_each_member's_sign": {"agree": 2, "disagree": 0}, "on_each_pair's_order": {"agree": 1, "disagree": 0}, "mean_difference": 1.67, "mean_absolute_difference_as_percent_of_the_mean_size": 40.9, "mean_absolute_difference_in_changes_between_members_as_percent_of_their_mean_size": 2.5}}}]}